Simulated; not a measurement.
{"formula": "AgCuIn2Te4", "space_group": "I-42m", "property": "electronic permittivity and Born charges", "method": {"name": "HSE06 perturbation theory, with the ions held, on the structure from r²SCAN+rVV10", "program": "dft", "known_error": "In our tests of HSE06 on 19 crystals without moments, the electronic permittivity was typically 2% from the measured one, and at worst 35% too low."}, "notes": ["The structure's stability wasn't tested in HSE06.", "The remaining notes are on the crystal's structure and ground state.", "The ground state's two gaps alone don't show whether spin–orbit coupling has inverted the bands.", "r²SCAN+rVV10 puts Cu's and Ag's filled d levels too high, so such a compound's gap is typically 0.6 to 1.1 eV too narrow, and can close.", "With spin–orbit coupling a gap in r²SCAN+rVV10 is usually too narrow, unless the bands are inverted, so it needn't be nearer the real one than the gap without."], "caution": "Some of these results are doubtful; see the notes after them.", "values": {"electronic_permittivity": null, "refractive_index": null, "principal_refractive_indices": null, "birefringence": null, "reflectance_below_the_gap": null, "electronic_polarisability_Å3_per_formula_unit": null, "electronic_permittivity_tensor": null, "born_charges_e": null}, "structure": {"cell": {"a": 6.332, "c": 12.583}, "sites": [["Ag", "2a", 0, 0, 0], ["Cu", "2b", 0, 0, 0.5], ["In", "4d", 0, 0.5, 0.25], ["Te", "8i", 0.2365, 0.2365, 0.3855]], "relaxed_in": "r²SCAN+rVV10", "starting_structure": "a calculated one from the Alexandria database"}, "ground_state": {"method": "r²SCAN+rVV10", "program": "dft", "energy_above_hull_meV_per_atom": 4, "magnetic_order": "none"}, "notes_on_the_results": {"notes": ["The numbers that follow are only as calculated, and are too unsure to count as results. The response to a field didn't converge with the k-points of our usual mesh, and no finer one was run.", "Electronic permittivity ε∞, with the ions held: 8.42 in the plane of a and b and 8.61 along c, with a mean of 8.49. Well below the gap and above the vibrations, the mean gives a refractive index of 2.913, and the birefringence is 0.032, with the higher index for a field along c.", "Born charges in e, as means over directions: Ag +1.09, Cu +0.91, In +2.83, Te −1.91 (principal values −2.72, −1.75 and −1.28).", "Where the gap without exact exchange is narrow or closed, as it is here, HSE06's electronic permittivity can be far off.", "Spin–orbit coupling more than halves the gap in r²SCAN+rVV10, so these values, which leave it out, may be far off."]}, "run_times": {"this_property": ["HSE06 single point (8 atoms, 32 k-points): 23 s on 16 vCPUs (AMD EPYC).", "HSE06 DFPT permittivity and Born charges with their ground state (8 atoms, 32 k-points): 8.7 min on 32 vCPUs (AMD EPYC).", "Together these used 4.8 vCPU-hours."]}}